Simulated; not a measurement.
{"formula": "Y3Mg2VS8", "space_group": "R-3m", "property": "Bader charges", "method": {"name": "r²SCAN, with Bader's analysis of the density", "program": "our DFT code", "known_error": "In our tests on over 100 crystals, our DFT code's and VASP's mean charges of an element differed by 0.01 e in the median, and by about 0.3 e at most, in perchlorates, where our DFT code's match a calculation with all the electrons."}, "notes": ["Sites are numbered by element in the order of the structure's list, and are given only where an element's atoms differ by 0.05 e or more.", "A Bader charge is not an oxidation state: in a salt it's usually smaller, and in an alloy it also counts how the atoms share the space.", "Our own script averages the atoms' charges, and gives any maximum of the density on a bond between two like atoms of a non-metal or metalloid to those atoms.", "The remaining notes are on the crystal's structure and ground state.", "r²SCAN can choose the wrong magnetic order, or give one to a crystal that really has none."], "caution": "The crystal's structure or ground state is in some doubt; see the notes after the results.", "structure": {"cell": {"a": 7.77, "c": 18.723}, "sites": [["Y", "9d", 0.5, 0, 0.5], ["Mg", "6c", 0, 0, 0.3749], ["V", "3a", 0, 0, 0], ["S", "6c", 0, 0, 0.2457], ["S", "18h", 0.1541, 0.8459, 0.0778]], "relaxed_in": "r²SCAN", "starting_structure": "a calculated one from the Materials Project"}, "values": {"mean_charges_e": {"Y": 2.04, "Mg": 1.69, "V": 1.6, "S": -1.39}, "charges_of_unlike_sites_e": {"S1": -1.43, "S2": -1.37}, "mean_basin_volumes_Å3": {"Y": 14.1, "Mg": 6.8, "V": 10.5, "S": 32.5}}, "ground_state": {"method": "r²SCAN", "program": "our DFT code", "energy_above_hull_meV_per_atom": 58, "magnetic_order": "antiferromagnetic"}, "notes_on_the_results": {"notes": ["The remaining notes are on the crystal's structure and ground state.", "In its magnetic order, a distortion strains the crystal by up to 0.3% and shifts atoms by up to 0.02 Å, which is averaged out in the structure that is given.", "Without a U, the gap in r²SCAN of a compound with moments on an open d shell can be several times too narrow."]}, "run_times": {"this_property": ["Our DFT code, r²SCAN single point with Bader charges (28 atoms, 64 k-points, spin-polarised): 44 s on 16 vCPUs (AMD EPYC)."]}}